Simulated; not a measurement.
{"molecule": "ZrCl4(py)", "what": "How tetrachloro(pyridine)zirconium ionises, takes up an electron and breaks into ions, in the gas", "formula": "C5H5Cl4NZr", "ligands": {"py": "pyridine"}, "about": "Each species is calculated as one molecule in vacuum, in its lowest form found. Molecules are chosen to fill series, and some have never been made.", "series": ["The ions of MCl4(py), in the gas", "The ions of ZrCl4L (L neutral), in the gas", "Ions by the loss of Cl from MCl4(py), in the gas", "Ions by the loss of Cl from ZrCl4L (L neutral), in the gas", "Ions by the loss of py from MCl4(py), in the gas", "Ions by the loss of L from ZrCl4L (L neutral), in the gas"], "method": {"program": "PySCF 2.15.1, with density fitting. Our own code converges most of its orbitals, by direct minimisation, moves the atoms, and does some of its sums in a faster order.", "structures": "Relaxed in ωB97X-D3(BJ) and def2-TZVP (def2-SVP on C and H past 12 atoms), with core potentials beyond Kr, and with diffuse s and p functions for an anion. Differences of its forces gave the harmonic vibrations. Hirshfeld's charges and spins rest on spherical, spin-restricted Hartree–Fock atoms in their ground configurations, with fractional fillings.", "search": "A neutral's shapes, conformers and spins were searched with the learned potential OrbMol-v2, and then with DFT. Each ion was relaxed in its likely spins, first in def2-SVP, from the neutral's structure, from forms that the potential proposed and, with up to 8 atoms, from stretched and bent ones. It's the lowest form that any start reached, even if its bonds changed. Other isomers weren't searched for, and may lie lower. For ZrCl4(py)⁺, a low form with other bonds that the search had passed over was then tried in ωB97M-V. Whatever its spin, such a further form is given only if, with the shared terms, it's over 0.05 eV below the first in ωB97M-V, and below it in another functional too.", "energies": "Differences of single points on those structures, with all electrons and scalar relativity (X2C), in x2c-TZVPPall with diffuse s, p and d functions (on H, x2c-TZVPall with a diffuse s). Each electronic state is the lowest found in ωB97X-D3(BJ), and the other methods start from it. Open shells are unrestricted, and so is a singlet where that was found to lower it. The main method is ωB97M-V, whose VV10 term is added after convergence, and B2GP-PLYP is a double hybrid. Each species has the spin that is lowest in ωB97M-V, unless all three other functionals put another lower. PBE0, and r²SCAN more so, tend to spread a hole or an extra electron too widely, which makes such ions too stable. An anion counts only if it holds its electron, in ωB97M-V and at its own structure, since the energy of one that doesn't depends on the basis.", "shared_terms": "Every method's value includes the same spin–orbit shift, from two-component X2C with Boettger's screening, in a split-valence basis, with 30% exact and 70% non-collinear Slater exchange, whose spin part is scaled where a transition metal's spin would otherwise change. In tests that scaling itself lowered a state by up to 0.14 eV (2% of an ionisation energy), and which states had it isn't recorded. The shift can also miss much of a degenerate level's lowering, which matters most in small radicals of heavy metals. Adiabatic values and thresholds are for 0 K, with the same unscaled zero-point energies. Vertical ones have none. An affinity is positive where the anion lies below the neutral.", "neutrals_whose_search_was_refined_in_PBE0-D3(BJ)_in_dft": ["ZrCl4(py)", "ZrCl4", "pyridine"]}, "checks_against_measurements": ["On 24 measured vertical ionisation energies of transition metals' compounds (d⁰ and d¹⁰ halides and oxides, metallocenes and two carbonyls), ωB97M-V is off by a mean of 0.22 eV (2.3%), which passes the limit of 5% that was set beforehand, as do its trends. It had no case like this one, so this counts as unchecked.", "On 23 measured adiabatic ionisation energies of transition metals' compounds (small oxides, carbonyls, Cp compounds and three monofluorides), ωB97M-V is off by a mean of 0.22 eV (2.9%), which passes the limit of 5% that was set beforehand, as do its trends. It had no case like this one, so this counts as unchecked.", "On 36 measured adiabatic electron affinities of transition metals' compounds (mostly oxides and carbonyls, with only two halides), ωB97M-V is off by a mean of 0.20 eV (9.8%), which passes the limit of 12% that was set beforehand, as do its trends. It had no case like this one, so this counts as unchecked.", "On 14 measured vertical detachment energies (two thirds of them of metal halides' closed-shell anions), ωB97M-V is off by a mean of 0.13 eV (2.7%), but that is too few to judge. It gave no value for 1 more. Its mean signed error is -2.0%, and its largest is 0.22 eV. Its differences between related molecules are 17% off, and 5 of the 5 that are clearly not zero have the right sign. The other methods' mean errors are PBE0-D3(BJ) 11.1% on 14, r²SCAN-D4 15.0% on 14, B2GP-PLYP-D3(BJ) 5.4% on 14, CCSD(T) 1.2% on 14.", "On 16 measured thresholds of dissociative ionisation (of halomethanes, three hydrides and three carbonyls), ωB97M-V is off by a mean of 0.25 eV (2.1%), which passes the limit of 3% that was set beforehand, as do its trends. It had no case like this one, so this counts as unchecked.", "Vertical affinities and the other thresholds have no check of their own."], "check_of_the_search": "120 of these molecules, of up to 25 atoms, were drawn at random and calculated again from other starts, with twice the search. Of 63 main-group ones, 59 kept their ionisation energies and adiabatic affinity within 0.05 eV (about 0.5% of an ionisation energy), and in 1 a value changed by over 0.2 eV or only one search found the ion. Of 57 with a transition metal, 54 kept their ionisation energies and adiabatic affinity within 0.05 eV (about 0.5% of an ionisation energy), and in none a value changed by over 0.2 eV or only one search found the ion.", "check_in_a_second_code": "Psi4 1.11 repeated ωB97M-V's single points for 56 small molecules drawn at random, from its own first guess and with no search for the electronic state. Of 99 adiabatic ionisation energies and affinities, 88 agree within 0.02 eV (about 0.2% of an ionisation energy, or 1% of an affinity), and 9 differ by over 0.1 eV. In 8 of those Psi4's total energies are the higher, as they would be if it stopped in a higher state. The median difference is 0.3 meV. ", "ionisation": {"vertical_ionisation_energy": {"eV": {"ωB97M-V": 10.46, "PBE0-D3(BJ)": 9.97, "r²SCAN-D4": 9.65, "B2GP-PLYP-D3(BJ)": 10.55}, "agreement": "They agree on its sign, and span 0.90 eV (9% of ωB97M-V's).", "of_which_eV": {"spin–orbit": -0.01}}, "adiabatic_ionisation_energy": {"eV": {"ωB97M-V": 9.54, "PBE0-D3(BJ)": 9.32, "r²SCAN-D4": 9.29, "B2GP-PLYP-D3(BJ)": 9.49}, "agreement": "They agree on its sign, and span 0.25 eV (3% of ωB97M-V's).", "of_which_eV": {"zero-point": 0.0, "spin–orbit": 0.0}}, "the_ion's_relaxation_from_the_neutral's_structure_in_ωB97M-V_eV": -0.92, "the_orbital_that_is_emptied_in_ωB97M-V": {"percent_on": {"C 2p": 90, "Cl 3p": 8}, "rms_radius_Å": 2.1, "without_that_electron_it_is_a": "doublet"}}, "attachment": {"vertical_electron_affinity": {"eV": {"ωB97M-V": 0.95, "PBE0-D3(BJ)": 1.19, "r²SCAN-D4": 1.26, "B2GP-PLYP-D3(BJ)": 0.86}, "agreement": "They agree on its sign, and span 0.40 eV (42% of ωB97M-V's).", "of_which_eV": {"spin–orbit": 0.0}}, "adiabatic_electron_affinity": {"eV": {"ωB97M-V": 1.44, "PBE0-D3(BJ)": 1.57, "r²SCAN-D4": 1.66, "B2GP-PLYP-D3(BJ)": 1.36}, "agreement": "They agree on its sign, and span 0.30 eV (21% of ωB97M-V's).", "of_which_eV": {"zero-point": 0.1, "spin–orbit": 0.0}}, "anion's_vertical_detachment_energy": {"eV": {"ωB97M-V": 2.18, "PBE0-D3(BJ)": 2.3, "r²SCAN-D4": 2.33, "B2GP-PLYP-D3(BJ)": 2.07}, "agreement": "They agree on its sign, and span 0.26 eV (12% of ωB97M-V's).", "of_which_eV": {"spin–orbit": 0.0}}, "the_ion's_relaxation_from_the_neutral's_structure_in_ωB97M-V_eV": -0.39, "the_extra_electron's_orbital_in_the_relaxed_anion_in_ωB97M-V": {"percent_on": {"C 2p": 66, "N 2p": 16, "Zr 4d": 12}, "rms_radius_Å": 2.3, "without_that_electron_it_is_a": "singlet"}}, "breaking": {"a_threshold_is": "The least energy that an electron has to bring, for two parts at rest in their lowest forms. An ion can appear later than that, since no barrier or rate of breaking is calculated, and attachment happens only at the molecule's resonances, which aren't calculated either. A negative threshold means that the step gives out energy. To break a bond into neutrals or an ion pair, an electron usually has to excite the molecule first, which can take several eV more than the energy given. Only the breaks that are listed were calculated, and another, such as one within a ligand or the loss of H2 or HX, may need less.", "breaks": [{"parts": [{"species": "ZrCl3(py)", "name": "trichloro(pyridine)zirconium", "spins": {"ZrCl3(py)": "doublet", "ZrCl3(py)⁺": "singlet", "ZrCl3(py)⁻": "singlet"}, "in_ωB97M-V_eV": {"adiabatic ionisation energy": 5.74, "adiabatic electron affinity, to ZrCl3(py)⁻ (rearranged)": 2.18}, "notes": ["ZrCl3(py)⁻ has 1 new Zr–C contact at a bonding distance (2.19 Å).", "In the search's def2-SVP, the lowest form with the neutral's bonds is a triplet 0.8 eV higher, which may not be a minimum."]}, {"species": "Cl", "name": "chlorine atom", "spins": {"Cl": "doublet", "Cl⁺": "triplet", "Cl⁻": "singlet"}, "in_ωB97M-V_eV": {"adiabatic ionisation energy": 12.99, "adiabatic electron affinity": 3.59}}], "thresholds": [{"bond dissociation energy at 0 K": "ZrCl4(py) → ZrCl3(py) + Cl", "eV": {"ωB97M-V": 4.64, "PBE0-D3(BJ)": 4.55, "r²SCAN-D4": 4.59, "B2GP-PLYP-D3(BJ)": 4.75}, "agreement": "They agree on its sign, and span 0.20 eV (4% of ωB97M-V's).", "of_which_eV": {"zero-point": -0.06, "spin–orbit": -0.04}}, {"dissociative ionisation": "e⁻ + ZrCl4(py) → ZrCl3(py)⁺ + Cl + 2 e⁻", "eV": {"ωB97M-V": 10.38, "PBE0-D3(BJ)": 10.28, "r²SCAN-D4": 10.34, "B2GP-PLYP-D3(BJ)": 10.34}, "agreement": "They agree on its sign, and span 0.10 eV (1% of ωB97M-V's).", "of_which_eV": {"zero-point": -0.03, "spin–orbit": -0.04}, "dissociation_energy_of_ZrCl4(py)⁺_into_these_in_ωB97M-V_eV": 0.84}, {"dissociative ionisation": "e⁻ + ZrCl4(py) → ZrCl3(py) + Cl⁺ + 2 e⁻", "eV": {"ωB97M-V": 17.63, "PBE0-D3(BJ)": 17.52, "r²SCAN-D4": 17.62, "B2GP-PLYP-D3(BJ)": 17.64}, "agreement": "They agree on its sign, and span 0.12 eV (1% of ωB97M-V's).", "of_which_eV": {"zero-point": -0.06, "spin–orbit": -0.01}, "dissociation_energy_of_ZrCl4(py)⁺_into_these_in_ωB97M-V_eV": 8.09}, {"dissociative attachment": "e⁻ + ZrCl4(py) → ZrCl3(py)⁻ (rearranged) + Cl", "eV": {"ωB97M-V": 2.46, "PBE0-D3(BJ)": 2.41, "r²SCAN-D4": 2.49, "B2GP-PLYP-D3(BJ)": 2.49}, "agreement": "They agree on its sign, and span 0.08 eV (3% of ωB97M-V's).", "of_which_eV": {"zero-point": -0.15, "spin–orbit": -0.04}, "dissociation_energy_of_ZrCl4(py)⁻_into_these_in_ωB97M-V_eV": 3.91}, {"dissociative attachment": "e⁻ + ZrCl4(py) → ZrCl3(py) + Cl⁻", "eV": {"ωB97M-V": 1.05, "PBE0-D3(BJ)": 1.03, "r²SCAN-D4": 1.02, "B2GP-PLYP-D3(BJ)": 1.24}, "agreement": "They agree on its sign, and span 0.22 eV (21% of ωB97M-V's).", "of_which_eV": {"zero-point": -0.06, "spin–orbit": 0.0}, "dissociation_energy_of_ZrCl4(py)⁻_into_these_in_ωB97M-V_eV": 2.5}, {"ion pair": "e⁻ + ZrCl4(py) → ZrCl3(py)⁺ + Cl⁻ + e⁻", "eV": {"ωB97M-V": 6.8, "PBE0-D3(BJ)": 6.76, "r²SCAN-D4": 6.76, "B2GP-PLYP-D3(BJ)": 6.84}, "agreement": "They agree on its sign, and span 0.08 eV (1% of ωB97M-V's).", "of_which_eV": {"zero-point": -0.03, "spin–orbit": 0.0}}]}, {"parts": [{"species": "ZrCl4", "name": "zirconium tetrachloride", "spins": {"ZrCl4": "singlet", "ZrCl4⁺": "doublet", "ZrCl4⁻": "doublet"}, "in_ωB97M-V_eV": {"adiabatic ionisation energy": 11.3, "adiabatic electron affinity": 1.69}}, {"species": "pyridine", "name": "pyridine", "spins": {"pyridine": "singlet", "pyridine⁺": "doublet"}, "in_ωB97M-V_eV": {"adiabatic ionisation energy": 9.12}, "notes": ["No form of pyridine⁻ was found that holds its electron and lies less than 1 eV above pyridine, in ωB97X-D3(BJ) and without zero-point energy."]}], "thresholds": [{"bond dissociation energy at 0 K": "ZrCl4(py) → ZrCl4 + pyridine", "eV": {"ωB97M-V": 0.99, "PBE0-D3(BJ)": 0.96, "r²SCAN-D4": 0.94, "B2GP-PLYP-D3(BJ)": 1.07}, "agreement": "They agree on its sign, and span 0.13 eV (13% of ωB97M-V's).", "of_which_eV": {"zero-point": -0.06, "spin–orbit": 0.0}}, {"dissociative ionisation": "e⁻ + ZrCl4(py) → ZrCl4⁺ + pyridine + 2 e⁻", "eV": {"ωB97M-V": 12.28, "PBE0-D3(BJ)": 12.07, "r²SCAN-D4": 12.01, "B2GP-PLYP-D3(BJ)": 12.37}, "agreement": "They agree on its sign, and span 0.36 eV (3% of ωB97M-V's).", "of_which_eV": {"zero-point": -0.07, "spin–orbit": 0.0}, "dissociation_energy_of_ZrCl4(py)⁺_into_these_in_ωB97M-V_eV": 2.75}, {"dissociative ionisation": "e⁻ + ZrCl4(py) → ZrCl4 + pyridine⁺ + 2 e⁻", "eV": {"ωB97M-V": 10.11, "PBE0-D3(BJ)": 9.9, "r²SCAN-D4": 9.75, "B2GP-PLYP-D3(BJ)": 10.2}, "agreement": "They agree on its sign, and span 0.45 eV (4% of ωB97M-V's).", "of_which_eV": {"zero-point": -0.12, "spin–orbit": 0.0}, "dissociation_energy_of_ZrCl4(py)⁺_into_these_in_ωB97M-V_eV": 0.57}, {"dissociative attachment": "e⁻ + ZrCl4(py) → ZrCl4⁻ + pyridine", "eV": {"ωB97M-V": -0.7, "PBE0-D3(BJ)": -0.63, "r²SCAN-D4": -0.58, "B2GP-PLYP-D3(BJ)": -0.45}, "agreement": "They agree on its sign, and span 0.25 eV (36% of ωB97M-V's).", "of_which_eV": {"zero-point": -0.09, "spin–orbit": 0.0}, "dissociation_energy_of_ZrCl4(py)⁻_into_these_in_ωB97M-V_eV": 0.74}, {"ion pair": "e⁻ + ZrCl4(py) → ZrCl4⁻ + pyridine⁺ + e⁻", "eV": {"ωB97M-V": 8.42, "PBE0-D3(BJ)": 8.32, "r²SCAN-D4": 8.24, "B2GP-PLYP-D3(BJ)": 8.68}, "agreement": "They agree on its sign, and span 0.44 eV (5% of ωB97M-V's).", "of_which_eV": {"zero-point": -0.15, "spin–orbit": 0.0}}]}], "notes": ["In ωB97M-V the lowest dissociative ionisation here is e⁻ + ZrCl4(py) → ZrCl4 + pyridine⁺ + 2 e⁻, at 10.11 eV. It's the lowest in the other methods too.", "In ωB97M-V the lowest dissociative attachment here is e⁻ + ZrCl4(py) → ZrCl4⁻ + pyridine, at -0.70 eV. It's the lowest in the other methods too."]}, "structures": [{"species": "ZrCl4(py)", "spin": "singlet", "in_ωB97X-D3(BJ)": {"parts": [{"part": "Zr", "count": 1, "Hirshfeld_charge_e": 0.56}, {"part": "Cl", "count": 3, "distances_Å": {"Zr–Cl": 2.341}, "Hirshfeld_charge_e": -0.21}, {"part": "Cl", "count": 1, "distances_Å": {"Zr–Cl": 2.353}, "Hirshfeld_charge_e": -0.19}, {"part": "py", "count": 1, "distances_Å": {"Zr–N": 2.439}, "Hirshfeld_charge_e": 0.25}], "angles_degrees": {"Cl–Zr–Cl": [96, 97, 118, 119], "Cl–Zr–N": [82, 85, 178]}, "zero_point_energy_eV": 2.643, "atoms_Å": "Zr 0.000 0.000 0.000; Cl -1.238 1.165 -1.609; Cl 1.253 -1.315 -1.489; Cl 1.056 1.865 0.961; Cl -1.842 -0.966 1.100; C 0.874 -1.926 2.663; C 1.708 -2.561 3.580; C 3.087 -2.418 3.446; C 3.580 -1.641 2.397; C 2.677 -1.043 1.529; N 1.347 -1.182 1.655; H -0.211 -2.012 2.730; H 1.271 -3.158 4.383; H 3.770 -2.905 4.148; H 4.652 -1.497 2.247; H 3.026 -0.428 0.697"}}, {"species": "ZrCl4(py)⁺", "spin": "doublet", "⟨S²⟩_in_ωB97M-V": 0.76, "starts_relaxed": {"by the learned potential": 24, "by DFT": 3}, "in_ωB97X-D3(BJ)": {"parts": [{"part": "Zr", "count": 1, "Hirshfeld_charge_e": 0.65, "Hirshfeld_spin": 0.01}, {"part": "Cl", "count": 1, "distances_Å": {"Zr–Cl": 2.464}, "Hirshfeld_charge_e": 0.06, "Hirshfeld_spin": 0.51}, {"part": "Cl", "count": 2, "distances_Å": {"Zr–Cl": 2.285}, "Hirshfeld_charge_e": -0.09, "Hirshfeld_spin": 0.0}, {"part": "Cl", "count": 1, "distances_Å": {"Zr–Cl": 2.47}, "Hirshfeld_charge_e": 0.02, "Hirshfeld_spin": 0.48}, {"part": "py", "count": 1, "distances_Å": {"Zr–N": 2.252}, "Hirshfeld_charge_e": 0.46, "Hirshfeld_spin": 0.0}], "angles_degrees": {"Cl–Zr–Cl": [62, 101, 102, 113, 123], "Cl–Zr–N": [83, 97, 98, 145]}, "zero_point_energy_eV": 2.638, "atoms_Å": "Zr 0.000 0.000 0.000; Cl -0.913 2.095 -0.921; Cl 1.073 -0.860 -1.825; Cl 0.671 2.113 1.088; Cl -1.909 -1.135 0.542; C 0.865 -1.422 2.706; C 1.697 -1.949 3.683; C 3.077 -1.931 3.474; C 3.579 -1.381 2.292; C 2.687 -0.872 1.361; N 1.352 -0.893 1.565; H -0.221 -1.421 2.826; H 1.263 -2.370 4.592; H 3.756 -2.342 4.225; H 4.651 -1.348 2.087; H 3.038 -0.438 0.421"}}, {"species": "ZrCl4(py)⁻", "spin": "doublet", "⟨S²⟩_in_ωB97M-V": 0.77, "starts_relaxed": {"by the learned potential": 24, "by DFT": 3}, "in_ωB97X-D3(BJ)": {"parts": [{"part": "Zr", "count": 1, "Hirshfeld_charge_e": 0.54, "Hirshfeld_spin": 0.14}, {"part": "Cl", "count": 2, "distances_Å": {"Zr–Cl": 2.4}, "Hirshfeld_charge_e": -0.29, "Hirshfeld_spin": 0.01}, {"part": "Cl", "count": 2, "distances_Å": {"Zr–Cl": 2.445}, "Hirshfeld_charge_e": -0.32, "Hirshfeld_spin": 0.01}, {"part": "py", "count": 1, "distances_Å": {"Zr–N": 2.1}, "Hirshfeld_charge_e": -0.33, "Hirshfeld_spin": 0.83}], "angles_degrees": {"Cl–Zr–Cl": [89, 91, 127, 180], "Cl–Zr–N": [90, 116]}, "zero_point_energy_eV": 2.538, "atoms_Å": "Zr 0.000 0.000 0.000; Cl -1.257 -1.573 1.306; Cl 2.382 0.288 -0.030; Cl 0.137 -1.653 -1.796; Cl -0.147 1.662 1.787; C -0.829 2.629 -1.361; C -1.536 3.471 -2.181; C -2.611 2.987 -2.970; C -2.900 1.603 -2.863; C -2.164 0.790 -2.039; N -1.108 1.265 -1.259; H -0.014 2.991 -0.733; H -1.254 4.527 -2.204; H -3.186 3.646 -3.624; H -3.713 1.153 -3.441; H -2.362 -0.280 -1.963"}}], "run_times": ["ωB97X-D3(BJ) relaxations of a neutral species, with its vibrations, and its single points in four functionals and with spin–orbit coupling, and its ions at that structure, its Hartree–Fock orbitals and its dipole in small fields, in PySCF, 2 runs (15 to 16 atoms): 894 to 2,246 s each on 16 vCPUs (AMD EPYC).", "search over the ions' shapes, conformers and spins, with the learned potential OrbMol-v2, 4 runs (5 to 16 atoms): 18 to 65 s each on 4 vCPUs (AMD EPYC).", "ωB97X-D3(BJ) relaxations of a cation, with its vibrations, and its single points in four functionals and with spin–orbit coupling, in PySCF, 2 runs (15 to 16 atoms): 608 to 1,231 s each on 16 vCPUs (AMD EPYC).", "ωB97X-D3(BJ) relaxations of an anion, with its vibrations, and its single points in four functionals and with spin–orbit coupling, in PySCF, 2 runs (15 to 16 atoms): 1,369 to 3,389 s each on 16 vCPUs (AMD EPYC, Intel Xeon).", "ωB97X-D3(BJ) relaxations of a cation, with a single point in ωB97M-V, in PySCF (16 atoms): 273 s on 8 vCPUs (AMD EPYC).", "search over shapes, conformers and spins, with the learned potential OrbMol-v2 (15 atoms): 53 s on 4 vCPUs (AMD EPYC).", "ωB97X-D3(BJ) relaxations of a neutral species, with its vibrations, and its single points in four functionals and with spin–orbit coupling, and its ions at that structure, its Hartree–Fock orbitals and its dipole in small fields, in PySCF, 2 runs (1 to 11 atoms): 20 to 590 s each on 4 vCPUs (AMD EPYC).", "ωB97X-D3(BJ) relaxations of a cation, with its vibrations, and its single points in four functionals and with spin–orbit coupling, in PySCF, 2 runs (1 to 11 atoms): 14 to 1,861 s each on 4 vCPUs (AMD EPYC, Intel Xeon).", "ωB97X-D3(BJ) relaxations of an anion, with its vibrations, and its single points in four functionals and with spin–orbit coupling, in PySCF (1 atoms): 13 s on 4 vCPUs (AMD EPYC).", "ωB97X-D3(BJ) relaxations of a neutral species, with its vibrations, and its single points in four functionals and with spin–orbit coupling, and its ions at that structure, its Hartree–Fock orbitals and its dipole in small fields, in PySCF (5 atoms): 397 s on 8 vCPUs (AMD EPYC).", "ωB97X-D3(BJ) relaxations of a cation, with its vibrations, and its single points in four functionals and with spin–orbit coupling, in PySCF (5 atoms): 734 s on 8 vCPUs (AMD EPYC).", "ωB97X-D3(BJ) relaxations of an anion, with its vibrations, and its single points in four functionals and with spin–orbit coupling, in PySCF (5 atoms): 540 s on 8 vCPUs (AMD EPYC).", "ωB97X-D3(BJ) relaxations of an anion, in PySCF (11 atoms): 216 s on 4 vCPUs (AMD EPYC)."]}